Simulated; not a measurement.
{"formula": "Na2OsO5(O2)", "space_group": "P2_1", "property": "band gap", "method": {"name": "HSE06, without phonons or spin–orbit coupling, but for the values that name the coupling", "program": "dft", "known_error": "We have no test on such magnets, and in our tests on 44 magnetic insulators of 3d metals HSE06 missed the measured gap by 0.7 eV on average."}, "notes": ["The least direct gap is taken within one spin.", "That is with the moments along c, and is only an estimate, since a magnet's band edges may be other states in the two methods.", "Coordinates of k are in the reciprocal axes of the conventional cell.", "The remaining notes are on the crystal's structure and ground state.", "r²SCAN can choose the wrong magnetic order, or give one to a crystal that really has none."], "caution": "The crystal's structure or ground state is in some doubt; see the notes after the results.", "values": {"band_gap_eV": 2.98, "gap_type": "indirect", "valence_top_at": "zone-boundary point k = (0, 0, 0.5)", "conduction_bottom_at": "Γ", "least_direct_gap_eV": 3.1, "least_direct_gap_at": "Γ", "band_gap_with_spin_orbit_eV": 2.96, "sizes_of_the_largest_moments_within_atomic_spheres_μB": {"O": 0.57}}, "structure": {"cell": {"a": 6.102, "b": 8.458, "c": 6.391, "beta": 88.32}, "sites": [["Na", "2a", 0.055, 0, 0.328], ["Na", "2a", 0.2443, 0.3673, 0.188], ["Os", "2a", 0.2507, 0.1485, 0.7558], ["O", "2a", 0.0602, 0.9981, 0.6913], ["O", "2a", 0.198, 0.1036, 0.0269], ["O", "2a", 0.2093, 0.3512, 0.8259], ["O", "2a", 0.2398, 0.212, 0.4873], ["O", "2a", 0.283, 0.6842, 0.6672], ["O", "2a", 0.358, 0.7241, 0.8314], ["O", "2a", 0.4788, 0.586, 0.2538]], "relaxed_in": "r²SCAN", "starting_structure": "a calculated one from the Alexandria database"}, "ground_state": {"method": "r²SCAN", "program": "dft", "energy_above_hull_meV_per_atom": 33, "band_gap_eV": 1.8, "band_gap_with_spin_orbit_eV": 1.78, "magnetic_order": "ferromagnetic", "kind_of_order_is_decided_in_this_method": false}, "notes_on_the_results": {"notes": ["Both edges belong to the minority spin.", "The gap with spin–orbit coupling is HSE06's, less the 0.02 eV that the coupling takes from the gap in r²SCAN on this structure.", "The remaining notes are on the crystal's structure and ground state.", "Learned potentials relaxed some other structures of this formula and put them higher, and DFT didn't calculate them, so one may still be lower.", "The magnetic order is undecided, since the lowest states are too close to rank with confidence.", "The gap depends on the order: in r²SCAN and on the same k-points, another state, with opposed spins and no net moment, has a gap that is 0.05 eV wider."]}, "run_times": {"this_property": ["HSE06 single point with band energies (20 atoms, 24 k-points, bands at 4 k-points, spin-polarised): 67 s on 16 vCPUs (Intel Xeon)."]}}